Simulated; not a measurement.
{"formula": "NaBa2IO6", "space_group": "Fm-3m", "property": "band gap", "method": {"name": "HSE06, without phonons or spin–orbit coupling, but for the values that name the coupling", "program": "dft"}, "notes": ["The change that spin–orbit coupling makes to the gap is from HSE06 made self-consistent with it."], "values": {"band_gap_eV": 4.39, "gap_type": "direct", "valence_top_at": "Γ", "conduction_bottom_at": "Γ", "least_direct_gap_eV": 4.39, "band_gap_with_spin_orbit_eV": 4.39, "least_direct_gap_with_spin_orbit_eV": 4.39}, "structure": {"cell": {"a": 8.344}, "sites": [["Na", "4a", 0, 0, 0], ["Ba", "8c", 0.25, 0.25, 0.25], ["I", "4b", 0.5, 0.5, 0.5], ["O", "24e", 0.2744, 0, 0]], "relaxed_in": "r²SCAN", "starting_structure": "a calculated one from the Materials Project"}, "ground_state": {"method": "r²SCAN", "program": "dft", "energy_above_hull_meV_per_atom": 0, "band_gap_eV": 3.26, "band_gap_with_spin_orbit_eV": 3.26, "magnetic_order": "none"}, "notes_on_the_results": {"on_the_method": {"known_error": "In our tests on crystals other than halides to which it gave 4 to 6 eV, HSE06 missed 14 measured band gaps by 0.4 eV on average, nearly always too narrow, and 28 edges of absorption by as much, either way."}}, "run_times": {"this_property": ["HSE06 single point, 2 runs (10 atoms): 6 s (3×3×3 k-mesh) and 11 s (4×4×4 k-mesh) on 16 vCPUs (AMD EPYC).", "HSE06+SOC single point (10 atoms, 3×3×3 k-mesh): 27 s on 16 vCPUs (AMD EPYC).", "Together these used 12 vCPU-minutes."]}}